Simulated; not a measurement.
{"formula": "LaCu3Cr4O12", "space_group": "Im-3", "property": "magnetocrystalline anisotropy and orbital moments", "method": {"name": "r²SCAN with spin–orbit coupling, by second variation with a local stand-in for r²SCAN's exchange–correlation kernel in the spins' response", "program": "dft", "known_error": "We haven't tested its orbital moments against measurements."}, "notes": ["In the calculated order, spins are opposed in all of the Cr–Cr pairs at 3.66 Å and in none at 5.18 Å. The real crystal's pattern can be another.", "Spin–orbit coupling is added to the collinear state by second variation. In r²SCAN the spin moments within atomic spheres are Cr ±2.14 μB. This calculation leaves out the U, so its moments and gap differ from the ground state's. Without spin–orbit coupling, and on a rough k-mesh, the gap is about 0.4 eV.", "The crystal and its order are cubic, so to second order in the coupling no direction is favoured. The fourth-order constant that is left isn't calculated.", "Orbital moments are means over a site's atoms, within atomic spheres, in second variation, and positive where parallel to the atom's spin.", "The finest k-mesh has 54 points, with 212 empty bands and a smearing of 0.05 eV.", "The remaining notes are on the crystal's structure and ground state.", "In our tests on oxides, the gap in r²SCAN with a U missed measured ones by 0.5 eV on average, and was about as often too wide as too narrow.", "r²SCAN+U can choose the wrong magnetic order, or give one to a crystal that really has none."], "values": {"anisotropy_constant_MJ_per_m3": null, "orbital_moments_μB": {"spins along a": {"Cr": -0.022}}}, "structure": {"cell": {"a": 7.32}, "sites": [["La", "2a", 0, 0, 0], ["Cu", "6b", 0, 0.5, 0.5], ["Cr", "8c", 0.25, 0.25, 0.25], ["O", "24g", 0, 0.174, 0.3099]], "relaxed_in": "r²SCAN+U (U = 3 eV on Cu and 1 eV on Cr)", "starting_structure": "a calculated one from the Open Quantum Materials Database"}, "ground_state": {"method": "r²SCAN+U", "program": "dft", "energy_above_hull_meV_per_atom": 19, "magnetic_order": "antiferromagnetic"}, "run_times": {"this_property": ["r²SCAN single point with force-theorem magnetic anisotropy (40 atoms, 54 k-points, spin-polarised): 57 s on 16 vCPUs (AMD EPYC)."]}}